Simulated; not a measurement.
{"formula": "GdNiAl4Ge2", "space_group": "R-3m", "property": "orbital make-up of the electronic states", "method": {"name": "r²SCAN, with Löwdin's projections of the states", "program": "our DFT code", "known_error": "In our tests on 61 crystals, our DFT code and VASP agreed within 0.05 eV on a centre and 1 point on a share nine times in ten, but another choice of orbitals often changes a share by 10 to 60% of itself, and typically moves a centre by 0.1 eV, or by 0.3 for an early metal's d and 0.7 for a metal's p."}, "notes": ["Our DFT code projects the states on free atoms' orbitals, made orthogonal by Löwdin's method, and our own script averages over energy, so counts and shares are approximate.", "A shell's centre is the mean energy of the middle 80% of its filled states, over all its element's atoms, and its marks are the means around their 10% and 90% points. Its count includes its share of the bonds, so a formally empty shell has one too.", "r²SCAN puts Gd's filled 4f states about 3 eV too high, and its empty ones too low.", "Energies are from the Fermi level, and states are counted down to −12 eV, or −17 for Gd 5d, Al 3p, Ge 4s and Ge 4p. A shell may have gaps between its marks, so its centre is a mean and needn't be a level. Weight in a distant band can pull a mark far out, and the centre too.", "Densities of states are of both spins, and are converged to about 5%, except beside narrow peaks and in dips. Those at the Fermi level are averaged over about 0.1 eV, so beside a steep edge they take in its tail.", "The rest of the states lies in shells that aren't named, such as most elements' outer s, or in no orbital, as between the atoms. Most metals' empty p shells aren't projected on, so their neighbours' counts and shares take in part of that weight.", "The d shell of Gd is wide enough to take in part of the neighbours' states, so its weight in the filled states and at the Fermi level can be too high.", "These states are calculated without spin–orbit coupling, which would split Gd 4f.", "The remaining notes are on the crystal's structure and ground state.", "r²SCAN can choose the wrong magnetic order in a metal."], "caution": "The crystal's structure or ground state is in some doubt; see the notes after the results.", "structure": {"cell": {"a": 4.078, "c": 30.991}, "sites": [["Gd", "3a", 0, 0, 0], ["Ni", "3b", 0, 0, 0.5], ["Al", "6c", 0, 0, 0.1889], ["Al", "6c", 0, 0, 0.4232], ["Ge", "6c", 0, 0, 0.2758]], "relaxed_in": "r²SCAN", "starting_structure": "a calculated one from the Open Quantum Materials Database"}, "values": {"filled_shells": {"Gd 5d": {"electrons_per_atom": 2.0, "centre_eV": -2.78, "lower_mark_eV": -8.0, "upper_mark_eV": -0.8}, "Gd 4f": {"electrons_per_atom": 7.1, "centre_eV": -5.5, "lower_mark_eV": -5.6, "upper_mark_eV": -5.4}, "Ni 3d": {"electrons_per_atom": 8.9, "centre_eV": -2.46, "lower_mark_eV": -3.6, "upper_mark_eV": -1.6}, "Al 3p": {"electrons_per_atom": 2.0, "centre_eV": -3.86, "lower_mark_eV": -9.0, "upper_mark_eV": -0.9}, "Ge 4s": {"electrons_per_atom": 1.3, "centre_eV": -8.82, "lower_mark_eV": -10.5, "upper_mark_eV": -4.4}, "Ge 4p": {"electrons_per_atom": 3.2, "centre_eV": -2.81, "lower_mark_eV": -5.7, "upper_mark_eV": -0.9}}, "states_at_the_fermi_level_per_eV_per_atom": 0.17, "mean_states_per_eV_per_atom_in_ranges_from_the_fermi_level": {"−1.5 to 0 eV": 0.38, "−0.3 to 0 eV": 0.21, "0 to 0.3 eV": 0.16, "0 to 1.5 eV": 0.36}, "shares_at_the_fermi_level_percent": {"Al 3p": 39, "Ge 4p": 23, "Gd 5d": 12, "Ni 3d": 10, "Gd 4f": 2, "Ge 4s": 1, "the rest": 13}, "states_at_the_fermi_level_per_eV_per_atom_of_its_element": {"Gd 5d": 0.16, "Gd 4f": 0.025, "Ni 3d": 0.14, "Al 3p": 0.13, "Ge 4s": 0.005, "Ge 4p": 0.16}}, "ground_state": {"method": "r²SCAN", "program": "our DFT code", "energy_above_hull_meV_per_atom": 0, "magnetic_order": "antiferromagnetic", "kind_of_order_is_decided_in_this_method": false}, "notes_on_the_results": {"notes": ["Within 1.5 eV of the Fermi level the density of states, per eV and atom and averaged over about 0.1 eV, is highest (2.20) at the upper end of that range. Within 1.5 eV of the Fermi level it is lowest (0.16) at +0.35 eV.", "The remaining notes are on the crystal's structure and ground state.", "The magnetic order is undecided, since the lowest states are too close to rank with confidence."]}, "run_times": {"this_property": ["Our DFT code, r²SCAN single point with density of states (16 atoms, 10×10×10 k-mesh, 19×19×19 k-mesh for the density of states, spin-polarised): 1.9 min on 16 vCPUs (AMD EPYC)."]}}